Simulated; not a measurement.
{"material": "Ta₃Au on c-BN(001)", "family": "contacts to nitride semiconductors", "design": {"semiconductor": "c-BN", "face": "(001)", "contact": "Ta3Au"}, "name": "Ta₃Au on c-BN(001)", "semiconductor": "c-BN", "semiconductor_face": "(001)", "contact": "Ta3Au", "contact_structure": "relaxed from COD 1510309", "contact_space_group": "Pm-3n", "spin": "none, so any magnetic order is left out", "terminating_element": null, "segregated_element": null, "method": "Periodic cells of alternating semiconductor and contact, each with two interfaces and its own orientation of the contact, which takes the strain. The learned potential PET-MAD chose each cell's endings and arrangement. Our DFT code then relaxed all but the semiconductor's middle in r²SCAN (PAW, 480 eV). A barrier joins r²SCAN's Fermi level to the bulk's HSE06 band edges through the electrostatic potential in that middle, with spin–orbit coupling in the valence edge. It and the interface energy are means of the cell's two interfaces. The interface energy is against the bulk semiconductor and the strained contact, whose strain energy is the learned potential's, at the chemical potentials given, which are in the middle of any range that is left free, and against the pure element for any added atoms. That with no reservoir has each cell at the potentials that favour it least, of those that the two crystals allow. A relaxation has settled once its forces are under 0.12 eV/Å and the next step promises under 0.03 eV, or once they are under 0.35 eV/Å and two steps have gained under 0.03 eV.", "check_against_measurements": {"summary": "This method failed its comparison with measurements on such contacts. Against published electron barriers of 13 contacts on GaN and AlN, it was 1.16 eV off (root mean square), though studies of n-type and p-type layers differ by more than that among themselves. Within one study, the difference between two contacts was 1.00 eV off, which is worse than the 0.42 eV of predicting none. AlGaN₂, BN, most compounds and interface energies are unchecked. That comparison came before the search was made to favour stoichiometric faces, and a rerun of most of its cases was still worse than predicting none. The calculated gaps of GaN and AlN are 3.15 and 5.61 eV, against a measured 3.43 (Liu et al., MRS Proceedings) and 6.02 (Physical Review B 82, 075208, 2010). So these values are this method's, and aren't known to be a real contact's.", "properties": {}}, "notes": ["every interface is clean and at 0 K; the search lets the outer 3 to 4 Å of each crystal mix, which for a reactive metal can take up most or all of the contact, as that may be only 11 Å thick", "the search is short and can miss the lowest arrangement, and the barriers have no image lowering or band bending", "the k-mesh is shifted to leave out the zone's centre, so states at a band's very edge aren't sampled; a negative barrier means that the Fermi level lies in the band, and its size is rough", "VASP supplied the band edges' small steps from the k-mesh to the true extrema, and the spin–orbit shift", "in choosing the cells, any more or less N than a stoichiometric face has was priced at whichever end of the semiconductor's range of chemical potentials favours it least"], "caution": "Some of these results are doubtful; see the notes after them.", "electron_barrier_eV": 3.45, "hole_barrier_eV": 2.34, "hse06_band_gap_eV": 5.78, "interface_energy_J_per_m2": 3.23, "interface_energy_with_no_reservoir_J_per_m2": 3.24, "values_are": "means over the cells", "cells_without_a_result": 0, "barrier_standard_error_eV": 0.4, "barrier_standard_error_is": "from these cells' scatter", "chemical_potentials_against_the_elements_eV": {"B": -1.32, "N": -1.32, "Ta": -0.04, "Au": -0.12}, "cells": [{"contact_face": "(100)", "contact_strains_percent": [-1.9, -1.9], "area_angstrom2": 26.1, "formula": "Au5B36N36Ta15", "electron_barrier_eV": 3.84, "hole_barrier_eV": 1.94, "interface_energy_J_per_m2": 3.05, "rough_electron_barriers_at_the_semiconductors_upper_and_lower_faces_from_the_field_in_its_middle_eV": [3.2, 4.48], "k_mesh": [6, 6, 1], "largest_force_eV_per_angstrom": 0.363, "relaxation_settled": false, "thickest_mixed_layer_angstrom": 0.0, "contact_atoms": 20, "contact_atoms_over_3.6_angstrom_from_the_semiconductors": 12, "structure_from_the_learned_potential": {"lattice_angstrom": [[5.11, 0.0, 0.0], [0.0, 5.11, 0.0], [-0.0, -2.531, 29.66]], "species": ["Ta", "Ta", "Au", "Ta", "Au", "Ta", "Ta", "B", "B", "N", "N", "N", "N", "B", "B", "B", "B", "N", "N", "N", "N", "B", "B", "B", "B", "N", "N", "N", "N", "B", "B", "B", "B", "N", "N", "N", "N", "B", "B", "B", "B", "N", "N", "N", "N", "B", "B", "B", "B", "N", "N", "N", "N", "B", "B", "B", "B", "N", "N", "N", "N", "B", "B", "B", "B", "N", "N", "N", "N", "B", "B", "B", "B", "N", "N", "N", "N", "B", "B", "Ta", "Au", "Ta", "Ta", "Ta", "Au", "Ta", "Ta", "Ta", "Ta", "Ta", "Au", "Ta"], "cartesian_positions_angstrom": [[3.828, 1.267, -11.15], [3.832, 3.824, -11.148], [1.276, 2.549, -10.788], [1.276, 5.105, -9.405], [3.83, 5.106, -8.749], [2.549, 2.554, -8.032], [0.009, 2.552, -8.033], [0.314, 5.109, -7.132], [2.236, 5.109, -7.134], [0.024, 3.85, -6.308], [0.024, 1.26, -6.308], [2.53, 1.259, -6.309], [2.53, 3.85, -6.308], [3.833, 3.84, -5.445], [3.833, 1.268, -5.446], [1.278, 1.303, -5.399], [1.278, 3.807, -5.398], [3.832, 2.554, -4.53], [3.832, 5.109, -4.511], [1.277, 5.11, -4.498], [1.277, 2.554, -4.492], [2.561, 2.555, -3.612], [2.556, 0.0, -3.612], [5.104, 2.555, -3.612], [5.109, 0.0, -3.612], [2.555, 3.832, -2.71], [2.555, 1.278, -2.71], [5.11, 3.832, -2.71], [5.11, 1.278, -2.71], [3.832, 1.278, -1.807], [3.832, 3.832, -1.807], [1.278, 1.278, -1.807], [1.278, 3.832, -1.807], [3.832, 2.555, -0.903], [3.832, 5.11, -0.903], [1.278, 2.555, -0.903], [1.278, 5.11, -0.903], [0.0, 0.0, 0.0], [0.0, 2.555, 0.0], [2.555, 0.0, 0.0], [2.555, 2.555, 0.0], [0.0, 1.278, 0.903], [0.0, 3.832, 0.903], [2.555, 1.278, 0.903], [2.555, 3.832, 0.903], [1.278, 3.832, 1.807], [1.278, 1.278, 1.807], [3.832, 3.832, 1.807], [3.832, 1.278, 1.807], [1.278, 5.11, 2.71], [1.278, 2.555, 2.71], [3.832, 5.11, 2.71], [3.832, 2.555, 2.71], [2.556, 2.555, 3.608], [2.554, -0.0, 3.605], [0.001, 2.555, 3.608], [0.002, 0.0, 3.605], [2.554, 3.836, 4.511], [5.111, 3.837, 4.511], [5.111, 1.273, 4.511], [2.554, 1.273, 4.511], [3.834, 3.846, 5.403], [3.833, 1.264, 5.403], [1.278, 1.274, 5.407], [1.278, 3.837, 5.407], [3.832, 2.555, 6.278], [1.278, 2.555, 6.308], [1.278, 5.11, 6.326], [3.833, 5.11, 6.328], [5.08, 2.554, 7.182], [2.587, 2.555, 7.183], [0.038, 5.11, 7.246], [2.519, 5.11, 7.248], [2.593, 1.295, 8.123], [5.074, 3.814, 8.121], [5.074, 1.295, 8.123], [2.594, 3.814, 8.124], [3.834, 1.156, 8.957], [3.835, 3.955, 8.959], [1.279, 2.554, 9.31], [3.835, 2.555, 10.748], [5.108, 5.114, 10.898], [2.558, 5.112, 10.904], [1.278, 2.562, 12.043], [1.271, 5.116, 13.481], [3.827, 3.834, 13.37], [3.828, 1.29, 13.375], [1.275, 2.562, 14.723], [0.015, 5.119, 16.096], [2.549, 5.12, 16.09], [3.831, 2.564, 15.957], [1.278, 2.572, 17.426]]}, "structure_relaxed_in_r2scan": {"lattice_angstrom": [[5.11, 0.0, 0.0], [0.0, 5.11, 0.0], [-0.028, -2.496, 29.725]], "species": ["Ta", "Ta", "Au", "Ta", "Au", "Ta", "Ta", "B", "B", "N", "N", "N", "N", "B", "B", "B", "B", "N", "N", "N", "N", "B", "B", "B", "B", "N", "N", "N", "N", "B", "B", "B", "B", "N", "N", "N", "N", "B", "B", "B", "B", "N", "N", "N", "N", "B", "B", "B", "B", "N", "N", "N", "N", "B", "B", "B", "B", "N", "N", "N", "N", "B", "B", "B", "B", "N", "N", "N", "N", "B", "B", "B", "B", "N", "N", "N", "N", "B", "B", "Ta", "Au", "Ta", "Ta", "Ta", "Au", "Ta", "Ta", "Ta", "Ta", "Ta", "Au", "Ta"], "cartesian_positions_angstrom": [[3.827, 1.28, -11.122], [3.829, 3.842, -11.137], [1.274, 2.556, -10.783], [1.269, 5.109, -9.389], [3.823, 5.109, -8.739], [2.54, 2.555, -8.03], [0.001, 2.556, -8.034], [0.247, 5.11, -7.119], [2.286, 5.11, -7.123], [0.02, 3.854, -6.314], [0.015, 1.255, -6.316], [2.528, 1.249, -6.317], [2.524, 3.862, -6.316], [3.826, 3.846, -5.446], [3.826, 1.273, -5.441], [1.272, 1.298, -5.406], [1.272, 3.809, -5.399], [3.824, 2.563, -4.535], [3.827, 5.111, -4.513], [1.27, 5.112, -4.489], [1.276, 2.55, -4.502], [2.554, 2.555, -3.615], [2.551, 0.0, -3.615], [5.102, 2.556, -3.621], [5.1, -0.0, -3.613], [2.555, 3.832, -2.71], [2.555, 1.278, -2.71], [5.11, 3.832, -2.71], [5.11, 1.278, -2.71], [3.832, 1.278, -1.807], [3.832, 3.832, -1.807], [1.278, 1.278, -1.807], [1.278, 3.832, -1.807], [3.832, 2.555, -0.903], [3.832, 5.11, -0.903], [1.278, 2.555, -0.903], [1.278, 5.11, -0.903], [0.0, 0.0, 0.0], [0.0, 2.555, 0.0], [2.555, 0.0, 0.0], [2.555, 2.555, 0.0], [0.0, 1.278, 0.903], [0.0, 3.832, 0.903], [2.555, 1.278, 0.903], [2.555, 3.832, 0.903], [1.278, 3.832, 1.807], [1.278, 1.278, 1.807], [3.832, 3.832, 1.807], [3.832, 1.278, 1.807], [1.278, 5.11, 2.71], [1.278, 2.555, 2.71], [3.832, 5.11, 2.71], [3.832, 2.555, 2.71], [2.554, 2.549, 3.609], [2.554, 0.004, 3.603], [0.001, 2.563, 3.609], [0.001, 0.001, 3.603], [2.551, 3.837, 4.504], [5.114, 3.842, 4.517], [5.116, 1.276, 4.507], [2.552, 1.271, 4.517], [3.829, 3.848, 5.405], [3.837, 1.264, 5.402], [1.276, 1.275, 5.414], [1.281, 3.84, 5.415], [3.835, 2.555, 6.278], [1.277, 2.556, 6.316], [1.273, 5.114, 6.327], [3.833, 5.112, 6.326], [5.071, 2.557, 7.19], [2.597, 2.552, 7.184], [0.035, 5.112, 7.247], [2.514, 5.115, 7.242], [2.592, 1.287, 8.124], [5.071, 3.831, 8.139], [5.074, 1.285, 8.135], [2.59, 3.826, 8.119], [3.823, 1.125, 8.958], [3.819, 3.991, 8.96], [1.282, 2.555, 9.278], [3.818, 2.557, 10.728], [5.114, 5.117, 10.928], [2.568, 5.123, 11.089], [1.252, 2.587, 12.023], [1.211, 5.153, 13.539], [3.794, 3.877, 13.409], [3.794, 1.324, 13.48], [1.245, 2.606, 14.799], [-0.033, 5.175, 16.167], [2.507, 5.176, 16.136], [3.799, 2.633, 16.033], [1.245, 2.615, 17.521]]}}, {"contact_face": "(110)", "contact_strains_percent": [4.0, -1.9], "area_angstrom2": 39.2, "formula": "Au8B57N57Ta26", "electron_barrier_eV": 3.05, "hole_barrier_eV": 2.73, "interface_energy_J_per_m2": 3.41, "rough_electron_barriers_at_the_semiconductors_upper_and_lower_faces_from_the_field_in_its_middle_eV": [3.11, 2.99], "k_mesh": [6, 4, 1], "largest_force_eV_per_angstrom": 0.33, "relaxation_settled": true, "thickest_mixed_layer_angstrom": 0.0, "contact_atoms": 34, "contact_atoms_over_3.6_angstrom_from_the_semiconductors": 22, "structure_from_the_learned_potential": {"lattice_angstrom": [[5.11, 0.0, 0.0], [0.0, 7.665, 0.0], [2.126, -0.954, 32.942]], "species": ["Ta", "Ta", "Au", "Au", "Ta", "Ta", "Ta", "Ta", "B", "B", "N", "N", "N", "N", "N", "B", "B", "B", "B", "B", "B", "N", "N", "N", "N", "N", "N", "B", "B", "B", "B", "B", "B", "N", "N", "N", "N", "N", "N", "B", "B", "B", "B", "B", "B", "N", "N", "N", "N", "N", "N", "B", "B", "B", "B", "B", "B", "N", "N", "N", "N", "N", "N", "B", "B", "B", "B", "B", "B", "N", "N", "N", "N", "N", "N", "B", "B", "B", "B", "B", "B", "N", "N", "N", "N", "N", "N", "B", "B", "B", "B", "B", "B", "N", "N", "N", "N", "N", "N", "B", "B", "B", "B", "B", "B", "N", "N", "N", "N", "N", "N", "B", "B", "B", "B", "B", "B", "N", "N", "N", "B", "N", "Ta", "Ta", "Ta", "Ta", "Au", "Au", "Ta", "Ta", "Ta", "Ta", "Ta", "Ta", "Au", "Au", "Ta", "Ta", "Ta", "Ta", "Ta", "Ta", "Au", "Au", "Ta", "Ta", "Ta", "Ta"], "cartesian_positions_angstrom": [[1.194, 3.159, -11.966], [3.788, 5.143, -11.885], [3.701, 2.156, -11.344], [1.242, 6.07, -11.113], [1.198, 1.15, -9.878], [3.94, 7.008, -9.459], [2.546, 3.984, -9.462], [5.1, 3.928, -9.458], [4.122, 1.684, -9.294], [1.079, 6.578, -8.785], [2.132, 7.552, -8.513], [1.302, 2.545, -8.168], [3.843, 2.575, -8.133], [3.818, 5.247, -8.119], [1.242, 5.239, -8.067], [2.551, 2.556, -7.239], [0.031, 2.558, -7.228], [2.84, 7.645, -7.191], [2.56, 5.146, -7.18], [5.07, 5.137, -7.175], [4.712, 7.614, -7.135], [5.111, 1.243, -6.369], [2.578, 1.284, -6.339], [2.553, 3.834, -6.308], [5.105, 3.842, -6.302], [5.09, 6.397, -6.279], [2.566, 6.388, -6.275], [1.283, 1.253, -5.447], [1.274, 3.838, -5.41], [1.277, 6.408, -5.404], [3.832, 3.826, -5.396], [3.832, 1.293, -5.401], [3.82, 6.378, -5.355], [1.275, 2.547, -4.536], [1.278, 0.009, -4.518], [1.275, 5.111, -4.52], [3.835, 2.553, -4.506], [3.83, 5.101, -4.496], [3.827, 0.009, -4.502], [2.552, -0.0, -3.599], [2.552, 2.555, -3.608], [2.549, 5.11, -3.6], [5.109, 0.0, -3.605], [5.113, 2.556, -3.607], [5.112, 5.11, -3.604], [2.555, 1.278, -2.71], [2.555, 3.832, -2.71], [2.555, 6.387, -2.71], [5.11, 1.278, -2.71], [5.11, 3.832, -2.71], [5.11, 6.387, -2.71], [3.832, 6.387, -1.807], [3.832, 1.278, -1.807], [3.832, 3.832, -1.807], [1.278, 6.387, -1.807], [1.278, 1.278, -1.807], [1.278, 3.832, -1.807], [3.832, 7.665, -0.903], [3.832, 2.555, -0.903], [3.832, 5.11, -0.903], [1.278, 7.665, -0.903], [1.278, 2.555, -0.903], [1.278, 5.11, -0.903], [0.0, 5.11, 0.0], [0.0, 0.0, 0.0], [0.0, 2.555, 0.0], [2.555, 5.11, 0.0], [2.555, 0.0, 0.0], [2.555, 2.555, 0.0], [0.0, 6.387, 0.903], [0.0, 1.278, 0.903], [0.0, 3.832, 0.903], [2.555, 6.387, 0.903], [2.555, 1.278, 0.903], [2.555, 3.832, 0.903], [1.278, 3.832, 1.807], [1.278, 6.387, 1.807], [1.278, 1.278, 1.807], [3.832, 3.832, 1.807], [3.832, 6.387, 1.807], [3.832, 1.278, 1.807], [1.278, 5.11, 2.71], [1.278, 7.665, 2.71], [1.278, 2.555, 2.71], [3.832, 5.11, 2.71], [3.832, 7.665, 2.71], [3.832, 2.555, 2.71], [2.556, 2.557, 3.603], [2.554, 5.114, 3.601], [2.556, -0.007, 3.602], [0.002, 2.553, 3.597], [0.004, 5.117, 3.598], [-0.002, -0.002, 3.615], [2.551, 1.266, 4.5], [0.016, 3.845, 4.495], [5.102, 1.274, 4.511], [2.568, 3.844, 4.51], [2.553, 6.387, 4.524], [5.101, 6.376, 4.538], [3.866, 3.854, 5.382], [3.822, 1.291, 5.387], [1.272, 1.288, 5.383], [1.285, 3.843, 5.402], [1.28, 6.377, 5.425], [3.815, 6.366, 5.433], [3.868, 2.595, 6.258], [1.298, 2.528, 6.289], [3.763, 7.663, 6.321], [1.319, 5.131, 6.35], [1.219, 0.02, 6.342], [3.861, 5.091, 6.358], [2.479, 0.035, 7.11], [2.607, 2.746, 7.13], [0.031, 2.588, 7.184], [2.605, 4.774, 7.213], [4.997, 7.665, 7.295], [0.061, 5.155, 7.321], [0.228, 3.839, 8.047], [4.802, 1.348, 8.138], [4.984, 6.454, 8.205], [3.211, 1.515, 8.477], [2.484, 0.148, 8.541], [2.193, 3.596, 9.209], [4.691, 2.971, 9.693], [3.414, 6.189, 9.718], [0.778, 0.069, 9.859], [0.78, 5.133, 11.056], [3.274, 1.19, 11.163], [3.345, 4.28, 11.902], [0.84, 2.096, 11.951], [2.047, 6.943, 12.786], [4.606, 7.022, 12.74], [3.367, 2.318, 13.747], [0.796, 4.08, 13.744], [0.807, 1.229, 14.657], [3.358, 5.122, 14.68], [3.354, 0.285, 15.49], [0.791, 6.092, 15.496], [2.085, 3.163, 16.425], [4.639, 3.154, 16.429], [3.351, 6.115, 17.393], [0.796, 0.261, 17.404], [0.799, 5.098, 18.221], [3.354, 1.241, 18.272], [3.354, 4.087, 19.126], [0.799, 2.346, 19.08], [2.08, 6.956, 20.083], [4.626, 6.93, 20.086]]}, "structure_relaxed_in_r2scan": {"lattice_angstrom": [[5.11, 0.0, 0.0], [0.0, 7.665, 0.0], [2.174, -0.923, 32.96]], "species": ["Ta", "Ta", "Au", "Au", "Ta", "Ta", "Ta", "Ta", "B", "B", "N", "N", "N", "N", "N", "B", "B", "B", "B", "B", "B", "N", "N", "N", "N", "N", "N", "B", "B", "B", "B", "B", "B", "N", "N", "N", "N", "N", "N", "B", "B", "B", "B", "B", "B", "N", "N", "N", "N", "N", "N", "B", "B", "B", "B", "B", "B", "N", "N", "N", "N", "N", "N", "B", "B", "B", "B", "B", "B", "N", "N", "N", "N", "N", "N", "B", "B", "B", "B", "B", "B", "N", "N", "N", "N", "N", "N", "B", "B", "B", "B", "B", "B", "N", "N", "N", "N", "N", "N", "B", "B", "B", "B", "B", "B", "N", "N", "N", "N", "N", "N", "B", "B", "B", "B", "B", "B", "N", "N", "N", "B", "N", "Ta", "Ta", "Ta", "Ta", "Au", "Au", "Ta", "Ta", "Ta", "Ta", "Ta", "Ta", "Au", "Au", "Ta", "Ta", "Ta", "Ta", "Ta", "Ta", "Au", "Au", "Ta", "Ta", "Ta", "Ta"], "cartesian_positions_angstrom": [[1.207, 3.191, -11.998], [3.738, 5.135, -11.946], [3.733, 2.129, -11.339], [1.197, 6.129, -11.056], [1.218, 1.226, -9.903], [3.916, 7.05, -9.408], [2.518, 3.994, -9.496], [5.067, 3.982, -9.493], [4.142, 1.695, -9.27], [1.055, 6.596, -8.747], [2.104, 7.578, -8.488], [1.305, 2.551, -8.19], [3.862, 2.577, -8.134], [3.803, 5.246, -8.124], [1.237, 5.251, -8.057], [2.559, 2.555, -7.27], [0.032, 2.563, -7.259], [2.793, 7.653, -7.194], [2.552, 5.156, -7.19], [5.068, 5.129, -7.184], [4.787, 7.594, -7.188], [5.117, 1.245, -6.387], [2.59, 1.279, -6.347], [2.559, 3.832, -6.329], [5.108, 3.83, -6.314], [5.084, 6.391, -6.282], [2.56, 6.406, -6.283], [1.285, 1.252, -5.466], [1.283, 3.84, -5.426], [1.272, 6.404, -5.407], [3.832, 3.825, -5.42], [3.84, 1.288, -5.422], [3.818, 6.383, -5.371], [1.277, 2.546, -4.542], [1.28, 0.009, -4.52], [1.279, 5.11, -4.507], [3.837, 2.552, -4.518], [3.835, 5.101, -4.504], [3.834, 0.01, -4.501], [2.555, 0.007, -3.608], [2.551, 2.549, -3.62], [2.559, 5.107, -3.607], [5.114, 0.006, -3.609], [5.115, 2.553, -3.618], [5.112, 5.107, -3.606], [2.555, 1.278, -2.71], [2.555, 3.832, -2.71], [2.555, 6.387, -2.71], [5.11, 1.278, -2.71], [5.11, 3.832, -2.71], [5.11, 6.387, -2.71], [3.832, 6.387, -1.807], [3.832, 1.278, -1.807], [3.832, 3.832, -1.807], [1.278, 6.387, -1.807], [1.278, 1.278, -1.807], [1.278, 3.832, -1.807], [3.832, 7.665, -0.903], [3.832, 2.555, -0.903], [3.832, 5.11, -0.903], [1.278, 7.665, -0.903], [1.278, 2.555, -0.903], [1.278, 5.11, -0.903], [0.0, 5.11, 0.0], [0.0, 0.0, 0.0], [0.0, 2.555, 0.0], [2.555, 5.11, 0.0], [2.555, 0.0, 0.0], [2.555, 2.555, 0.0], [0.0, 6.387, 0.903], [0.0, 1.278, 0.903], [0.0, 3.832, 0.903], [2.555, 6.387, 0.903], [2.555, 1.278, 0.903], [2.555, 3.832, 0.903], [1.278, 3.832, 1.807], [1.278, 6.387, 1.807], [1.278, 1.278, 1.807], [3.832, 3.832, 1.807], [3.832, 6.387, 1.807], [3.832, 1.278, 1.807], [1.278, 5.11, 2.71], [1.278, 7.665, 2.71], [1.278, 2.555, 2.71], [3.832, 5.11, 2.71], [3.832, 7.665, 2.71], [3.832, 2.555, 2.71], [2.554, 2.563, 3.612], [2.552, 5.114, 3.612], [2.556, -0.004, 3.611], [0.002, 2.563, 3.61], [0.003, 5.12, 3.612], [-0.003, -0.002, 3.621], [2.56, 1.276, 4.504], [0.02, 3.848, 4.505], [5.11, 1.281, 4.512], [2.564, 3.845, 4.51], [2.542, 6.386, 4.52], [5.098, 6.382, 4.533], [3.864, 3.862, 5.403], [3.829, 1.298, 5.404], [1.279, 1.284, 5.404], [1.29, 3.851, 5.423], [1.269, 6.376, 5.435], [3.811, 6.37, 5.437], [3.865, 2.595, 6.276], [1.306, 2.53, 6.303], [3.772, 7.67, 6.318], [1.326, 5.137, 6.355], [1.221, 0.013, 6.34], [3.871, 5.102, 6.361], [2.481, 0.002, 7.096], [2.614, 2.739, 7.15], [0.037, 2.59, 7.206], [2.619, 4.834, 7.233], [4.992, 7.655, 7.305], [0.075, 5.151, 7.342], [0.239, 3.835, 8.068], [4.818, 1.341, 8.161], [4.997, 6.451, 8.207], [3.253, 1.452, 8.582], [2.478, 0.129, 8.511], [2.197, 3.644, 9.195], [4.661, 3.003, 9.727], [3.378, 6.221, 9.697], [0.77, 0.085, 9.821], [0.789, 5.201, 11.073], [3.226, 1.189, 11.078], [3.35, 4.346, 11.885], [0.804, 2.099, 11.959], [2.059, 6.999, 12.836], [4.616, 7.09, 12.756], [3.366, 2.307, 13.731], [0.801, 4.085, 13.761], [0.808, 1.277, 14.685], [3.377, 5.109, 14.663], [3.363, 0.262, 15.476], [0.808, 6.125, 15.462], [2.081, 3.193, 16.422], [4.638, 3.176, 16.433], [3.363, 6.105, 17.384], [0.796, 0.251, 17.395], [0.8, 5.096, 18.203], [3.354, 1.274, 18.242], [3.353, 4.126, 19.118], [0.812, 2.307, 19.077], [2.095, 6.974, 20.044], [4.64, 6.992, 20.055]]}}], "notes_on_the_results": {"notes": ["the relaxation of cell 1 stopped before it had settled, so those values aren't a fully relaxed interface's"]}, "run_times": ["structure search with the learned potential PET-MAD, 2 runs (92 to 148 atoms): 454 to 659 s each on 16 vCPUs (Intel Xeon).", "r²SCAN relaxation in our DFT code, 2 runs (92 to 148 atoms): 234 to 248 s each on 16 vCPUs (AMD EPYC).", "r²SCAN single point in our DFT code (92 atoms): 144 s on 16 vCPUs (AMD EPYC).", "r²SCAN single point in our DFT code (148 atoms): 88 s on 16 vCPUs (AMD EPYC)."]}